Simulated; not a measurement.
{"series": "Adatoms on Mo(110) with In in a quarter of its top layer", "what_changes": "the adatom", "about": "These values are gathered from the members' own records, and the series may have further members that aren't given here. A pair of members is compared in the methods that have both. The methods disagree on it if two put it in opposite orders, each by more than any stated margin, and it's otherwise too close to tell if one is within that margin. Signs are counted likewise. A percentage is null where the mean size is within the margin. Agreement between methods doesn't show that they're right.", "quantities": [{"quantity": "barrier for hopping, in the easiest direction, in eV", "methods_and_checks": ["Plane-wave PAW in the DFT code. Sites and paths were searched on a learned potential that was corrected to each member's first method, and were converged in every semilocal one, while any hybrid's values are single points. A barrier for hopping is the highest saddle on the lowest route that was found from the adatom's lowest site to a copy of it, less that site's energy. On flat faces, mostly of metals, r²SCAN+rVV10's barriers have a median error of 26% against 87 measurements, which misses our mark of 20%. No strained, capped, alloyed or partly covered metal was among them."], "members": [{"member": "Co", "r²SCAN+rVV10": 0.95, "PBEsol": 1.209, "RPBE": 1.056}, {"member": "Cu", "r²SCAN+rVV10": 0.721, "PBEsol": 0.745, "RPBE": 0.609}, {"member": "Mo", "r²SCAN+rVV10": 1.692, "PBEsol": 1.841, "RPBE": 1.695}, {"member": "Ru", "r²SCAN+rVV10": 1.556, "PBEsol": 1.569, "RPBE": 1.42}, {"member": "W", "r²SCAN+rVV10": 2.289, "PBEsol": 2.244, "RPBE": 2.126}], "agreement": {"margin": 0.02, "all methods": {"on_each_member's_sign": {"agree": 5, "disagree": 0}, "on_each_pair's_order": {"agree": 10, "disagree": 0}}, "PBEsol against r²SCAN+rVV10": {"on_each_member's_sign": {"agree": 5, "disagree": 0}, "on_each_pair's_order": {"agree": 10, "disagree": 0}, "mean_difference": 0.08, "mean_absolute_difference_as_percent_of_the_mean_size": 6.8, "mean_absolute_difference_in_changes_between_members_as_percent_of_their_mean_size": 19.2}, "RPBE against r²SCAN+rVV10": {"on_each_member's_sign": {"agree": 5, "disagree": 0}, "on_each_pair's_order": {"agree": 10, "disagree": 0}, "mean_difference": -0.0604, "mean_absolute_difference_as_percent_of_the_mean_size": 7.2, "mean_absolute_difference_in_changes_between_members_as_percent_of_their_mean_size": 17.5}}}, {"quantity": "adsorption energy, in eV", "methods_and_checks": ["Plane-wave PAW in the DFT code. Sites and paths were searched on a learned potential that was corrected to each member's first method, and were converged in every semilocal one, while any hybrid's values are single points. An adsorption energy is from the clean slab and the free atom, and is negative where the atom binds. Against 26 measured adsorption energies of metal atoms, nearly all on metals, r²SCAN+rVV10's median error is 26% (0.53 eV; always guessing the measured median gives 15%), and it binds too strongly in 21. That misses our mark of 10%."], "members": [{"member": "Co", "r²SCAN+rVV10": -4.051, "PBEsol": -4.959, "RPBE": -3.704}, {"member": "Cu", "r²SCAN+rVV10": -3.701, "PBEsol": -3.718, "RPBE": -2.878}, {"member": "Mo", "r²SCAN+rVV10": -4.554, "PBEsol": -5.65, "RPBE": -4.427}, {"member": "Ru", "r²SCAN+rVV10": -5.743, "PBEsol": -6.766, "RPBE": -5.332}, {"member": "W", "r²SCAN+rVV10": -6.175, "PBEsol": -7.045, "RPBE": -5.781}], "agreement": {"margin": 0.02, "all methods": {"on_each_member's_sign": {"agree": 5, "disagree": 0}, "on_each_pair's_order": {"agree": 10, "disagree": 0}}, "PBEsol against r²SCAN+rVV10": {"on_each_member's_sign": {"agree": 5, "disagree": 0}, "on_each_pair's_order": {"agree": 10, "disagree": 0}, "mean_difference": -0.783, "mean_absolute_difference_as_percent_of_the_mean_size": 16.2, "mean_absolute_difference_in_changes_between_members_as_percent_of_their_mean_size": 34.8}, "RPBE against r²SCAN+rVV10": {"on_each_member's_sign": {"agree": 5, "disagree": 0}, "on_each_pair's_order": {"agree": 10, "disagree": 0}, "mean_difference": 0.42, "mean_absolute_difference_as_percent_of_the_mean_size": 8.7, "mean_absolute_difference_in_changes_between_members_as_percent_of_their_mean_size": 21.9}}}, {"quantity": "barrier for exchange with a surface atom, in eV", "methods_and_checks": ["Plane-wave PAW in the DFT code. Sites and paths were searched on a learned potential that was corrected to each member's first method, and were converged in every semilocal one, while any hybrid's values are single points. In an exchange the adatom takes a surface atom's place, and that atom becomes the adatom. On flat faces, mostly of metals, r²SCAN+rVV10's barriers have a median error of 26% against 87 measurements, which misses our mark of 20%. No strained, capped, alloyed or partly covered metal was among them."], "members": [{"member": "Mo", "r²SCAN+rVV10": 2.243, "PBEsol": 2.174, "RPBE": 1.923}, {"member": "Ru", "r²SCAN+rVV10": 1.909, "PBEsol": 1.913, "RPBE": 1.68}, {"member": "W", "r²SCAN+rVV10": 2.392, "PBEsol": 2.342, "RPBE": 2.074}], "agreement": {"margin": 0.02, "all methods": {"on_each_member's_sign": {"agree": 3, "disagree": 0}, "on_each_pair's_order": {"agree": 3, "disagree": 0}}, "PBEsol against r²SCAN+rVV10": {"on_each_member's_sign": {"agree": 3, "disagree": 0}, "on_each_pair's_order": {"agree": 3, "disagree": 0}, "mean_difference": -0.0383, "mean_absolute_difference_as_percent_of_the_mean_size": 1.9, "mean_absolute_difference_in_changes_between_members_as_percent_of_their_mean_size": 15.1}, "RPBE against r²SCAN+rVV10": {"on_each_member's_sign": {"agree": 3, "disagree": 0}, "on_each_pair's_order": {"agree": 3, "disagree": 0}, "mean_difference": -0.289, "mean_absolute_difference_as_percent_of_the_mean_size": 13.2, "mean_absolute_difference_in_changes_between_members_as_percent_of_their_mean_size": 18.8}}}]}